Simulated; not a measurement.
{"formula": "GeTe2O6", "space_group": "C2/c", "property": "band gap", "method": {"name": "HSE06, without phonons or spin–orbit coupling, but for the values that name the coupling", "program": "dft", "known_error": "In our tests on crystals other than halides to which it gave 4 to 6 eV, HSE06 missed 14 measured band gaps by 0.4 eV on average, nearly always too narrow, and 28 edges of absorption by as much, either way."}, "notes": ["HSE06's band edges were sought on its k-mesh, at points where the ground state's bands lie at or near their edges, and where its own levels pointed to a narrower gap. So a place that symmetry doesn't fix is usually taken from those bands, and is only rough.", "The change that spin–orbit coupling makes to the gap is from HSE06 made self-consistent with it.", "Coordinates of k are in the reciprocal axes of the conventional cell."], "structure": {"cell": {"a": 10.451, "b": 9.842, "c": 9.033, "beta": 124.97}, "sites": [["Ge", "4e", 0, 0.1969, 0.25], ["Te", "8f", 0.1618, 0.4714, 0.5273], ["O", "8f", 0.0858, 0.4884, 0.6714], ["O", "8f", 0.0966, 0.2872, 0.4555], ["O", "8f", 0.1415, 0.1005, 0.2534]], "relaxed_in": "r²SCAN", "starting_structure": "a calculated one from the Alexandria database"}, "values": {"band_gap_eV": 4.75, "gap_type": "indirect", "valence_top_at": "zone-boundary point k = (0, 1, 0)", "conduction_bottom_at": "near k = (0.57, 0, −0.2)", "least_direct_gap_eV": 4.89, "least_direct_gap_at": "near k = (0.67, 0.1, −0.11)", "band_gap_with_spin_orbit_eV": 4.67, "least_direct_gap_with_spin_orbit_eV": 4.85}, "ground_state": {"method": "r²SCAN", "program": "dft", "energy_above_hull_meV_per_atom": 106, "band_gap_eV": 3.87, "band_gap_with_spin_orbit_eV": 3.79, "magnetic_order": "none"}, "notes_on_the_results": {"notes": ["The remaining notes are on the crystal's structure and ground state.", "The crystal lies 106 meV per atom above another structure of this formula, a measured one (COD 2017124) in space group P2_1/c."]}, "run_times": {"this_property": ["HSE06 single point with band energies, 2 runs (18 atoms): 15 s (12 k-points, bands at 2 k-points) and 19 s (18 k-points, bands at 7 k-points) on 16 vCPUs (AMD EPYC).", "HSE06+SOC single point with band energies (18 atoms, 12 k-points, bands at 2 k-points): 68 s on 32 vCPUs (AMD EPYC).", "Together these used 45 vCPU-minutes."]}}